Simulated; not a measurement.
{"material": "amorphous Si₆₉Al₃₁ oxynitride with 28% N", "family": "silicate glasses and oxynitrides", "design": {"base": "Si", "second": "Al", "second_percent": 31, "third": null, "third_percent": 0, "fourth": null, "fourth_percent": 0, "nitrogen": 28}, "nominal_atomic_percent": {"Al": 11.84, "N": 17.31, "O": 44.5, "Si": 26.35}, "method": "One cell of this glass, which learned potentials quenched from the melt and DFT then relaxed. One cell's values scatter about the glass's. Springs kept the hot anions from pairing. So fast a quench leaves more disorder than a real glass has, and the composition may really crystallise or unmix. VASP then calculated the cells in r²SCAN+rVV10 at one k-point, without spin. A cell counts as relaxed if no force is over 0.15 eV/Å. A learned potential proposes how the ions follow a strain or a field, and directions in which it slides are pinned. That can leave one cell's modulus a fifth too high. The moduli are Voigt's averages, an upper bound. Neighbours are counted within 1.32 times the cation's usual distance to its three nearest anions, and their means are over the cations. The mean bond length averages each kind of bond's median. The formation energy is from the elements' crystals and molecules, whose runs had their own cutoff and k-meshes, with no correction. The electrons' responses are plain r²SCAN's. The spectrum is of independent electrons on a finer mesh, with the empty bands raised by HSE06's shift. Tauc's line is fitted where α is 30,000 to 200,000 per cm, and no gap is given where it ends well below the cells' lowest transitions. The index is at 633 nm, from ε∞ in a finite field, with that spectrum's dispersion.", "check_against_measurements": {"summary": "Against measurements on dense films and bulk glasses of oxides and oxynitrides, this method's mean error, and its root-mean-square error in a change, were: density 1% low and 5% (45 cases); Young's modulus 18% low and 21% (29 cases); index 1% high and 3% (34 cases); dielectric constant κ 3% low and 37% (76 cases); Tauc gap 13% low and 23% (31 cases, and 1 with no value). Over amorphous materials of all sorts, they were 1% high and 2% for 50 bond lengths, and 1% high and 13% for 53 coordination numbers. No formation energy or thermal conductivity was compared.", "properties": {"density": {"bar": "met", "least_change_taken_as_resolved": "12%"}, "Young's modulus": {"bar": "missed, with an error in a change of 21% (23% among films), against a bar of 11% and 64% for predicting no change", "least_change_taken_as_resolved": "26%"}, "refractive index": {"bar": "missed, with an error in a change of 4.1% among films, against a bar of 3.5% and 19% for predicting no change", "least_change_taken_as_resolved": "7%"}, "dielectric constant κ": {"bar": "missed, with an error in a change of 37% (45% among films), against a bar of 15% and 90% for predicting no change", "least_change_taken_as_resolved": "57%"}, "Tauc gap": {"bar": "missed, with an error in a change of 23%, against a bar of 9% and 39% for predicting no change", "least_change_taken_as_resolved": "26%"}, "mean bond length": {"bar": "missed, with an error in a change of 2.7% among films, against a bar of 2% and 22% for predicting no change", "least_change_taken_as_resolved": "4%"}, "mean coordination number": {"bar": "missed, with an error in a change of 13% (15% among films), against a bar of 10% and 69% for predicting no change", "least_change_taken_as_resolved": "17%"}}}, "atoms_in_the_cell": {"Al": 12, "N": 18, "O": 45, "Si": 27}, "density_g_per_cm3": 2.713, "youngs_modulus_gpa": 130.266, "mean_coordination": 3.974, "mean_bond_length_angstrom": 1.712, "formation_energy_ev_per_atom": -2.399, "static_dielectric_constant": 6.131, "refractive_index": 1.695, "tauc_gap_ev": 4.861, "bulk_modulus_gpa": 87.153, "shear_modulus_gpa": 52.07, "electronic_dielectric_constant": 2.821, "hse06_gap_between_levels_at_gamma_ev": 4.574, "failures": [], "structure_from_the_learned_potential": {"cubic_cell_side_angstrom": 10.809, "positions_angstrom": {"Al": [[4.305, 10.181, 6.554], [9.547, 4.21, 10.531], [5.544, 7.331, 5.868], [9.681, 2.14, 2.029], [9.196, 8.54, 4.283], [9.336, 0.689, 4.079], [5.897, 8.487, 8.707], [3.457, 6.045, 7.1], [9.623, 10.227, 6.561], [7.013, 1.335, 6.291], [6.126, 1.029, 8.714], [0.798, 8.931, 3.37]], "N": [[8.56, 5.782, 10.538], [7.504, 1.975, 7.921], [4.614, 9.34, 9.855], [6.739, 4.067, 2.913], [6.308, 6.477, 4.321], [0.139, 1.747, 0.726], [5.735, 6.41, 9.658], [6.38, 4.161, 0.162], [0.157, 7.154, 0.162], [9.217, 8.489, 6.029], [2.83, 10.379, 7.731], [0.682, 4.359, 0.112], [4.955, 1.798, 10.05], [2.84, 6.423, 0.669], [1.802, 8.687, 1.84], [4.282, 0.088, 1.599], [9.952, 2.35, 3.789], [4.196, 9.759, 4.618]], "O": [[9.533, 3.409, 9.033], [10.522, 7.524, 3.66], [5.323, 5.926, 6.957], [4.635, 8.273, 1.482], [5.439, 3.905, 8.437], [8.763, 5.964, 2.82], [7.699, 4.821, 7.761], [6.654, 1.802, 1.377], [1.718, 8.825, 4.804], [6.655, 6.643, 1.491], [8.56, 8.482, 10.385], [3.587, 2.401, 6.084], [10.775, 9.866, 0.455], [6.67, 9.994, 0.923], [10.216, 9.976, 3.846], [8.945, 0.431, 10.297], [2.806, 2.483, 0.884], [1.069, 3.069, 5.467], [8.74, 3.344, 1.143], [8.64, 0.62, 2.369], [6.853, 10.141, 9.085], [0.335, 0.212, 6.543], [3.666, 7.266, 5.793], [8.436, 0.413, 5.587], [0.712, 5.609, 2.343], [1.914, 8.798, 9.816], [4.152, 1.617, 3.734], [3.37, 7.258, 3.381], [10.349, 4.975, 4.613], [9.816, 7.121, 8.499], [7.305, 7.617, 7.896], [4.526, 4.252, 4.542], [6.284, 0.073, 3.375], [6.19, 2.403, 5.226], [3.802, 4.406, 10.242], [9.335, 3.264, 6.355], [7.833, 8.369, 3.258], [0.469, 0.417, 9.069], [1.757, 2.164, 7.797], [9.143, 9.611, 8.2], [2.697, 0.342, 10.33], [3.252, 6.608, 8.716], [5.569, 0.505, 7.046], [2.523, 4.656, 6.93], [5.26, 8.704, 7.031]], "Si": [[8.511, 3.323, 7.795], [7.377, 6.858, 2.943], [6.223, 5.308, 8.179], [8.353, 9.904, 9.631], [1.012, 8.648, 0.331], [5.871, 4.894, 3.94], [1.389, 0.572, 7.716], [2.221, 3.136, 6.584], [5.065, 9.608, 0.688], [9.478, 7.121, 10.114], [10.583, 0.462, 10.496], [10.29, 5.941, 3.345], [1.148, 5.879, 0.775], [7.059, 0.373, 1.986], [3.206, 8.33, 4.61], [4.644, 2.637, 4.902], [10.343, 3.398, 5.067], [3.173, 7.662, 1.83], [3.056, 9.864, 9.354], [5.13, 3.486, 9.977], [6.888, 5.824, 0.097], [3.858, 6.029, 10.075], [4.629, 0.109, 3.353], [8.837, 7.982, 7.538], [1.316, 2.885, 0.484], [7.067, 3.361, 1.492], [3.767, 1.209, 0.369]]}}, "structure_relaxed_by_dft": {"cubic_cell_side_angstrom": 10.793, "positions_angstrom": {"Al": [[4.296, 10.166, 6.539], [9.538, 4.2, 10.515], [5.539, 7.326, 5.845], [9.669, 2.144, 2.022], [9.179, 8.533, 4.274], [9.327, 0.698, 4.076], [5.891, 8.479, 8.689], [3.454, 6.04, 7.085], [9.599, 10.215, 6.554], [7.004, 1.336, 6.281], [6.119, 1.028, 8.694], [0.796, 8.931, 3.368]], "N": [[8.551, 5.77, 10.521], [7.498, 1.967, 7.909], [4.607, 9.319, 9.838], [6.721, 4.066, 2.905], [6.293, 6.469, 4.309], [0.153, 1.748, 0.731], [5.725, 6.395, 9.644], [6.368, 4.15, 0.157], [0.155, 7.147, 0.175], [9.193, 8.475, 6.024], [2.818, 10.353, 7.713], [0.683, 4.354, 0.094], [4.948, 1.793, 10.016], [2.843, 6.412, 0.667], [1.807, 8.678, 1.843], [4.285, 0.086, 1.591], [9.937, 2.36, 3.78], [4.195, 9.735, 4.611]], "O": [[9.528, 3.399, 9.017], [10.507, 7.523, 3.645], [5.319, 5.926, 6.937], [4.633, 8.262, 1.499], [5.428, 3.912, 8.409], [8.749, 5.956, 2.821], [7.696, 4.819, 7.742], [6.648, 1.788, 1.373], [1.712, 8.809, 4.803], [6.645, 6.642, 1.481], [8.548, 8.472, 10.373], [3.572, 2.382, 6.081], [10.748, 9.854, 0.469], [6.67, 9.963, 0.92], [10.202, 9.973, 3.855], [8.922, 0.442, 10.292], [2.817, 2.475, 0.888], [1.067, 3.06, 5.47], [8.725, 3.341, 1.137], [8.638, 0.622, 2.365], [6.835, 10.127, 9.071], [0.323, 0.227, 6.531], [3.66, 7.262, 5.79], [8.415, 0.41, 5.573], [0.711, 5.584, 2.338], [1.899, 8.783, 9.8], [4.148, 1.612, 3.723], [3.36, 7.224, 3.382], [10.343, 4.982, 4.622], [9.821, 7.116, 8.492], [7.302, 7.594, 7.915], [4.499, 4.246, 4.532], [6.281, 0.064, 3.373], [6.177, 2.41, 5.222], [3.789, 4.395, 10.212], [9.315, 3.259, 6.338], [7.821, 8.367, 3.239], [0.462, 0.406, 9.061], [1.754, 2.162, 7.813], [9.128, 9.602, 8.194], [2.698, 0.338, 10.31], [3.255, 6.613, 8.699], [5.561, 0.503, 7.028], [2.524, 4.647, 6.938], [5.266, 8.693, 7.009]], "Si": [[8.501, 3.313, 7.781], [7.363, 6.852, 2.933], [6.22, 5.314, 8.164], [8.335, 9.897, 9.624], [1.005, 8.64, 0.341], [5.849, 4.885, 3.934], [1.382, 0.566, 7.709], [2.214, 3.129, 6.592], [5.057, 9.586, 0.685], [9.469, 7.111, 10.108], [10.563, 0.465, 10.489], [10.28, 5.937, 3.343], [1.149, 5.866, 0.772], [7.06, 0.359, 1.982], [3.198, 8.311, 4.6], [4.627, 2.63, 4.897], [10.331, 3.398, 5.059], [3.169, 7.643, 1.833], [3.048, 9.838, 9.335], [5.123, 3.479, 9.949], [6.882, 5.813, 0.095], [3.855, 6.02, 10.055], [4.624, 0.1, 3.348], [8.83, 7.968, 7.536], [1.33, 2.884, 0.471], [7.049, 3.352, 1.487], [3.772, 1.204, 0.359]]}}, "run_times": ["melt and quench on the learned potential PET-MAD-S 1.6 (with VASP's single points, to correct its pressure), 6 runs (97 to 102 atoms): 4,432 to 5,865 s each on 4 vCPUs (AMD EPYC, Intel Xeon).", "r²SCAN+rVV10 relaxation in VASP, 6 runs (97 to 102 atoms): 293 to 404 s each on 16 vCPUs (AMD EPYC, Intel Xeon).", "r²SCAN response to a field in VASP, 4 runs (97 to 102 atoms): 632 to 1,568 s each on 16 vCPUs (AMD EPYC, Intel Xeon).", "r²SCAN+rVV10 force constants in VASP, 4 runs (97 to 102 atoms): 353 to 590 s each on 16 vCPUs (AMD EPYC, Intel Xeon).", "r²SCAN+rVV10 elastic constants in VASP, 6 runs (97 to 102 atoms): 682 to 966 s each on 16 vCPUs (AMD EPYC).", "HSE06 levels in VASP, 4 runs (97 to 102 atoms): 112 to 145 s each on 16 vCPUs (AMD EPYC).", "r²SCAN optical spectrum in VASP, 4 runs (97 to 102 atoms): 526 to 947 s each on 16 vCPUs (AMD EPYC)."]}